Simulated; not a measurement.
{"formula": "MnTi2O5", "space_group": "Cmcm", "property": "band gap", "method": {"name": "HSE06, without phonons or spin–orbit coupling", "program": "dft", "known_error": "In our tests on 44 magnetic insulators of 3d metals, HSE06 missed the measured gap, mostly an edge of absorption, by 0.7 eV on average, and was usually too wide."}, "notes": ["Whether the gap is direct is judged in the zone of the magnetic cell, which is twice as large as the crystal's primitive cell and folds its bands.", "Excitations within a partly filled d shell can absorb light far below this gap.", "The remaining notes are on the crystal's structure and ground state.", "r²SCAN+U can choose the wrong magnetic order, or give one to a crystal that really has none."], "structure": {"cell": {"a": 3.725, "b": 9.916, "c": 10.263}, "sites": [["Mn", "4c", 0, 0.1916, 0.25], ["Ti", "8f", 0, 0.1319, 0.5664], ["O", "4c", 0, 0.7959, 0.25], ["O", "8f", 0, 0.0456, 0.1094], ["O", "8f", 0, 0.3139, 0.0575]], "relaxed_in": "r²SCAN+U (U = 1.7 eV on Mn and 1.4 eV on Ti)", "starting_structure": "a calculated one from the Open Quantum Materials Database"}, "values": {"band_gap_eV": 2.83, "gap_type": "indirect", "least_direct_gap_eV": 2.87, "sizes_of_the_largest_moments_within_atomic_spheres_μB": {"Mn": 4.09}}, "ground_state": {"method": "r²SCAN+U", "program": "dft", "energy_above_hull_meV_per_atom": 16, "band_gap_eV": 1.97, "magnetic_order": "antiferromagnetic"}, "run_times": {"this_property": ["HSE06 single point with band energies (32 atoms, 24 k-points, bands at 6 k-points, spin-polarised): 78 s on 16 vCPUs (AMD EPYC)."]}}